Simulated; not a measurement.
{"formula": "Sc5Co2Sn", "space_group": "I4/mcm", "property": "Bader charges", "method": {"name": "r²SCAN, with Bader's analysis of the density", "program": "our DFT code", "known_error": "In our tests on over 100 crystals, our DFT code's and VASP's mean charges of an element differed by 0.01 e in the median, and by about 0.3 e at most, in perchlorates, where our DFT code's match a calculation with all the electrons."}, "notes": ["Sites are numbered by element in the order of the structure's list, and are given only where an element's atoms differ by 0.05 e or more.", "A Bader charge is not an oxidation state: in a salt it's usually smaller, and in an alloy it also counts how the atoms share the space.", "Our own script averages the atoms' charges, and gives any maximum of the density on a bond between two like atoms of a non-metal or metalloid to those atoms.", "Electrons between the atoms, as in an electride, count as an atom's unless the density has a maximum there.", "The values leave out spin–orbit coupling.", "The remaining notes are on the crystal's structure and ground state.", "r²SCAN puts the magnetic metals Cr, Fe and Co too low in energy beside many of their compounds, so one that has been made can seem unstable, most of all where that element is among its competing phases.", "r²SCAN can give a metal moments that are too large, or that the real one lacks, and can choose the wrong order."], "caution": "The crystal's structure or ground state is in some doubt; see the notes after the results.", "structure": {"cell": {"a": 6.856, "c": 13.936}, "sites": [["Sc", "4c", 0, 0, 0], ["Sc", "16l", 0.1742, 0.6742, 0.132], ["Co", "8h", 0.386, 0.886, 0], ["Sn", "4a", 0, 0, 0.25]], "relaxed_in": "r²SCAN", "starting_structure": "a calculated one from the Alexandria database"}, "values": {"mean_charges_e": {"Sc": 1.38, "Co": -2.17, "Sn": -2.55}, "charges_of_unlike_sites_e": {"Sc1": 1.28, "Sc2": 1.4}, "mean_basin_volumes_Å3": {"Sc": 13.4, "Co": 26.2, "Sn": 44.2}}, "ground_state": {"method": "r²SCAN", "program": "our DFT code", "energy_above_hull_meV_per_atom": 70, "magnetic_order": "antiferromagnetic", "kind_of_order_is_decided_in_this_method": false}, "notes_on_the_results": {"notes": ["The remaining notes are on the crystal's structure and ground state.", "In its magnetic order, a distortion strains the crystal by up to 0.3%, which is averaged out in the structure that is given."]}, "run_times": {"this_property": ["Our DFT code, r²SCAN single point with Bader charges (32 atoms, 144 k-points, spin-polarised): 2.7 min on 16 vCPUs (Intel Xeon)."]}}